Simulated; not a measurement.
{"formula": "Ba5Au2Ga2", "space_group": "Cmce", "property": "plasma frequency and Fermi velocity", "method": {"name": "r²SCAN", "program": "The DFT code and BoltzTraP2 26.3.1", "known_error": "In our tests on 28 metals, its plasma frequencies missed the measured ones by 13% in the median and were mostly too high, most of all in the magnets Fe and FeSn, at 1.7 and 2.6 times the measured."}, "notes": ["BoltzTraP2 interpolated the bands from 407 irreducible k-points. The sums over the Fermi surface are at 300 K, without spin–orbit coupling. The plasma frequency is Drude's, unscreened. All electrons are taken to have one mean free path λ, which isn't calculated. Correlations that make electrons heavier are left out."], "structure": {"cell": {"a": 17.887, "b": 8.521, "c": 8.72}, "sites": [["Ba", "4a", 0, 0, 0], ["Ba", "16g", 0.1445, 0.1704, 0.3284], ["Au", "8d", 0.1993, 0, 0], ["Ga", "8f", 0, 0.0992, 0.6037]], "relaxed_in": "r²SCAN", "starting_structure": "a calculated one from the Alexandria database"}, "values": {"plasma_frequency_eV": 1.52, "rms_fermi_velocity_1e5_m_per_s": 2.01, "resistivity_times_mean_free_path_1e-16_ohm_m2": 46.6, "lowest_plasma_frequency_eV": 1.43, "highest_plasma_frequency_eV": 1.59, "resistivity_times_mean_free_path_along_best_axis_1e-16_ohm_m2": 43.5, "resistivity_times_mean_free_path_along_worst_axis_1e-16_ohm_m2": 50.4}, "ground_state": {"method": "r²SCAN", "program": "dft", "energy_above_hull_meV_per_atom": 28, "magnetic_order": "none"}, "notes_on_the_results": {"notes": ["The plasma frequency is 1.59 eV along a, 1.53 along b and 1.43 along c, with a root mean square of 1.52. On their own k-mesh, these sums have 0.81 states per eV and atom at the Fermi level.", "The resistivity times λ is 43.5 × 10⁻¹⁶ Ω m² along b, 46.5 along a and 50.4 along c, with a harmonic mean of 46.6."]}, "run_times": {"this_property": ["r²SCAN single point with band energies, 7 runs (18 atoms, 90 k-points): from 30 s (bands at 36 k-points) to 97 s (bands at 320 k-points) on 16 vCPUs, summing to 7.6 min.", "BoltzTraP2, band interpolation and Boltzmann transport, 4 runs (18 atoms, 12 bands): from 2 s (70 irreducible k-points) to 3 s (407 irreducible k-points) on 4 vCPUs (AMD EPYC), summing to 10 s.", "Together these used 2.0 vCPU-hours."]}}